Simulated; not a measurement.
{"formula": "CaPa2Se6", "space_group": "C2/m", "property": "electric field gradients and quadrupole couplings", "method": {"name": "r²SCAN+rVV10", "program": "dft", "known_error": "In our tests on 74 crystals, 83 quadrupole couplings of various elements lay typically 10% from the measured ones, and within 25% four times in five, though small ones can be far off."}, "notes": ["The gradients are for atoms at rest. Vzz is the tensor's principal value of largest size. A coupling is the size of eQVzz/h, for the isotope's tabulated quadrupole moment Q (Stone, IAEA, INDC(NDS)-0833, 2021). A site's number counts its element's sites in the structure's order. The gradients are calculated with harder PAW data than usual, which can change the gradients at elements other than Pa by about a tenth.", "Spin–orbit coupling is left out, which can move the gradients at and beside Pa. In our tests it moved some heavy elements' by next to nothing, and Bi's in Bi₂Se₃ by over half.", "The remaining notes are on the crystal's structure and ground state.", "Few compounds of Pa have been made, so a missing competing phase is likelier than usual.", "The gap in r²SCAN+rVV10 is typically 20 to 30% too narrow, by our tests.", "With spin–orbit coupling a gap in r²SCAN+rVV10 is usually too narrow, so it needn't be nearer the real one than the gap without."], "caution": "Some of these results are doubtful; see the notes after them.", "structure": {"cell": {"a": 7.251, "b": 12.308, "c": 7.287, "beta": 114.87}, "sites": [["Ca", "2a", 0, 0, 0], ["Pa", "4h", 0, 0.1684, 0.5], ["Se", "4i", 0.2254, 0, 0.7467], ["Se", "8j", 0.2224, 0.1782, 0.2711]], "relaxed_in": "r²SCAN+rVV10", "starting_structure": "a calculated one from the Alexandria database"}, "values": {"sites": {"Ca": {"Vzz_1e21_V_per_m2": 1.35, "asymmetry": 0.96, "isotope": "43Ca", "quadrupole_coupling_size_MHz": 1.34, "highest_NQR_line_MHz": 0.258}, "Pa": {"Vzz_1e21_V_per_m2": 5.55, "asymmetry": 0.42, "Vzz_axis": "at 47° to its shortest bond (to Se)"}, "Se1": {"Vzz_1e21_V_per_m2": 1.77, "asymmetry": 0.71}, "Se2": {"Vzz_1e21_V_per_m2": 1.01, "asymmetry": 0.89}}}, "ground_state": {"method": "r²SCAN+rVV10", "program": "dft", "energy_above_hull_meV_per_atom": 61, "magnetic_order": "none"}, "notes_on_the_results": {"notes": ["Where the asymmetry is near 1, Vzz's sign and axis say little.", "The remaining notes are on the crystal's structure and ground state.", "Another structure of this formula, one built by analogy with a form of InPa₂Se₆, in space group C2/m too but with its atoms arranged differently, lies 51 meV per atom below the crystal."]}, "run_times": {"this_property": ["r²SCAN+rVV10 single point with electric field gradients (9 atoms, 135 k-points, 800 eV cutoff): 4.3 min on 4 vCPUs (Intel Xeon)."]}}